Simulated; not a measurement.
{"formula": "Ti2V3C4", "space_group": "C2/m", "property": "relaxed structure and formation energy", "method": {"name": "r²SCAN", "program": "dft", "known_error": "On alloys and other crystals with few anions or none in our tests, it missed measured formation enthalpies by 0.05 eV per atom and volumes by 1.5% on average. Its competing phases and elements may have used any of our builds. Put on one zero, their energies agreed within 0.13 meV per atom in nine of ten, but about one magnetic run in fifty ended in another state."}, "notes": ["A learned potential took the relaxation's first steps, and DFT finished it. No distortion of lower symmetry was looked for, except any that an order of spins or orbitals brings, so the crystal may be unstable against one.", "The hull is built from a list of measured and predicted phases of these elements, in the same method. Most of those were relaxed by a learned potential and then loosely by DFT, which in a few left the potential's cell as it was.", "In our tests the cohesive energies of 22 transition metals missed by 0.4 eV per atom on average, and a compound carries its elements' errors in proportion.", "The states at the Fermi level are averaged over about 0.1 eV.", "A label such as V1 counts that element's sites, in the structure's order.", "The formation energy is relative to ω-Ti (lower in r²SCAN than its usual form), bcc V and graphite.", "Our list of phases has no other structure of this formula, so none was compared."], "values": {"formation_energy_eV_per_atom": -0.745, "energy_above_hull_meV_per_atom": 43, "cohesive_energy_eV_per_atom": 6.73, "band_gap_eV": 0.0, "states_at_fermi_level_per_eV_per_atom": 0.42, "unenhanced_sommerfeld_coefficient_mJ_per_K2_per_mol_of_atoms": 0.99, "density_g_per_cm3": 5.33, "volume_Å3_per_atom": 10.26, "magnetic_order": "none", "dimensions_of_bonding": 3, "is_polar": false, "nearest_neighbours_Å": {"V–C": 1.97, "Ti–C": 2.05}, "neighbours": {"Ti": "4 C (2 at 2.05, 1 at 2.11 and 1 at 2.15 Å), 7 V at 2.88 to 3.13 Å and 5 Ti (2 at 2.93, 2 at 2.96 and 1 at 3.12 Å)", "V1": "6 C (4 at 2.10 and 2 at 2.11 Å), 8 V (4 at 2.88, 2 at 2.95 and 2 at 2.96 Å) and 4 Ti at 2.92 Å [VC₆ octahedron]", "V2": "5 C (1 at 1.97, 2 at 2.07 and 2 at 2.08 Å), 7 V at 2.79 to 2.96 Å and 5 Ti (1 at 2.88, 2 at 3.08 and 2 at 3.13 Å)", "C1": "3 Ti (2 at 2.05 and 1 at 2.15 Å) and 3 V (2 at 2.08 and 1 at 2.11 Å)", "C2": "5 V (1 at 1.97, 2 at 2.07 and 2 at 2.10 Å) and 1 Ti at 2.11 Å"}, "lowest_mixture_of_other_formulas": [{"formula": "V6C5", "space_group": "P3_112", "share_of_atoms": 0.407, "formation_energy_eV_per_atom": -0.662, "structure_is_from": "the Materials Project"}, {"formula": "Ti2V2C3", "space_group": "C2/m", "share_of_atoms": 0.389, "formation_energy_eV_per_atom": -0.817, "structure_is_from": "Alexandria"}, {"formula": "Ti6C5", "space_group": "C2/m", "share_of_atoms": 0.204, "formation_energy_eV_per_atom": -0.984, "structure_is_from": "Alexandria"}], "energy_above_that_mixture_meV_per_atom": 43}, "structure": {"cell": {"a": 9.797, "b": 2.959, "c": 7.273, "beta": 118.83}, "sites": [["Ti", "4i", 0.3968, 0, 0.6092], ["V", "2a", 0, 0, 0], ["V", "4i", 0.2117, 0, 0.8185], ["C", "4i", 0.2018, 0, 0.2977], ["C", "4i", 0.3971, 0, 0.0988]], "relaxed_in": "r²SCAN", "before_relaxation": {"source": "a calculated one from the Alexandria database", "space_group": "C2/m", "cell": {"a": 9.842, "b": 2.969, "c": 7.297, "beta": 118.77}, "sites": [["Ti", "4i", 0.3967, 0, 0.6089], ["V", "2a", 0, 0, 0], ["V", "4i", 0.2112, 0, 0.8181], ["C", "4i", 0.2019, 0, 0.2977], ["C", "4i", 0.3977, 0, 0.0993]]}}, "notes_on_the_results": {"notes": ["Through its 4 C, Ti shares edges with 2 Ti and 3 V, and corners with 2 Ti (Ti–C–Ti 92°) and 8 V. Through its 6 C, V1 shares edges with 4 Ti and 8 V, and corners with 2 Ti and 4 V (V–C–V 177°). Through its 5 C, V2 shares edges with 1 Ti and 7 V, and corners with 7 Ti and 2 V (V–C–V 177°).", "The relaxed crystal is itself among the listed phases, one from Alexandria.", "No lower state came from starting with parallel or opposed spins."]}, "run_times": {"relaxation_and_ground_state": ["The learned potential PET-OMat, first guess at the structure, which DFT may not use (9 atoms): 7 s on 4 vCPUs (Intel Xeon).", "r²SCAN single point, 8 runs: from 7 s (9 atoms, 400 k-points, light settings) to 43 s (18 atoms, 200 k-points, spin-polarised, light settings) on 4 vCPUs, summing to 2.5 min.", "r²SCAN single point, 5 runs (light settings): from 5 s (9 atoms, 400 k-points, spin-polarised) to 34 s (18 atoms, 192 k-points, spin-polarised) on 16 vCPUs, summing to 66 s.", "r²SCAN relaxation (9 atoms, 432 k-points, 5 steps): 6 s on 16 vCPUs (AMD EPYC).", "r²SCAN single point with band energies (9 atoms, 480 k-points, bands at 614 k-points): 32 s on 4 vCPUs (Intel Xeon 6975P-C).", "Together these used 32 vCPU-minutes."]}}